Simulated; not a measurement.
{"material": "amorphous Zn₄₂Ge₂₅In₁₇Al₁₆ oxide", "nominal_atomic_percent": {"Al": 6.63, "Ge": 10.35, "In": 7.04, "O": 58.59, "Zn": 17.39}, "how_its_cells_were_made": "The learned potential PET-MAD-S 1.6 cooled 6 melts of about 102 atoms (starting temperature 3200 to 3500 K) at 71 to 220 K/ps, with its pressure corrected to DFT's, to 45% of their starting temperature, and then to 300 K in a few ps. VASP, in r²SCAN+rVV10 without spin, then relaxed each glass's atoms and volume at 0 K. Springs kept the hot anions from pairing. So fast a quench leaves more disorder than a real glass has, and the composition may really crystallise or unmix.", "cell": "Number 6 of 6. One cell's values scatter about the glass's.", "atoms_in_the_cell": {"Al": 7, "Ge": 11, "In": 7, "O": 61, "Zn": 18}, "structure": {"method": "A learned potential's quench, last relaxed in r²SCAN+rVV10 by our DFT code.", "cubic_cell_side_angstrom": 10.925, "positions_angstrom": {"Al": [[7.8, 7.56, 5.44], [2.93, 0.24, 6.97], [3.12, 10.74, 10.14], [2.06, 6.6, 7.87], [4.71, 8.07, 6.49], [7.73, 1.88, 8.76], [7.04, 7.04, 0.58]], "Ge": [[9.51, 8.75, 10.67], [6.09, 10.38, 7.53], [1.34, 1.89, 0.59], [1.96, 3.44, 6.93], [1.14, 5.99, 1.81], [7.42, 3.33, 0.8], [1.66, 0.62, 4.5], [7.16, 3.77, 6.44], [5.15, 9.4, 1.26], [10.36, 0.89, 7.66], [8.37, 10.72, 5.27]], "In": [[8.07, 6.05, 8.46], [4.63, 1.81, 1.38], [2.34, 5.61, 4.65], [4.47, 10.61, 4.2], [4.63, 2.25, 8.55], [1.39, 9.48, 1.62], [10.19, 7.97, 3.68]], "O": [[3.55, 3.92, 6.0], [4.71, 0.48, 7.4], [0.48, 1.82, 4.34], [1.59, 4.67, 2.88], [10.57, 9.73, 2.7], [0.86, 7.78, 7.3], [4.21, 5.67, 3.82], [0.33, 8.7, 10.76], [8.29, 4.78, 1.22], [1.03, 4.3, 5.66], [10.79, 1.9, 1.53], [8.96, 9.06, 5.34], [6.34, 8.66, 0.22], [1.79, 4.84, 8.12], [0.81, 5.43, 0.2], [8.69, 7.0, 6.79], [5.83, 0.09, 1.15], [2.7, 2.0, 7.66], [3.71, 9.39, 5.83], [7.14, 2.86, 10.06], [6.02, 6.53, 1.88], [3.65, 5.44, 0.36], [2.62, 10.3, 8.54], [6.45, 5.24, 7.1], [1.21, 2.85, 10.06], [7.08, 0.17, 8.82], [3.23, 1.12, 5.28], [8.92, 8.19, 9.12], [6.55, 3.31, 4.87], [5.65, 8.74, 7.83], [1.15, 7.41, 4.51], [2.4, 10.54, 3.24], [9.11, 0.91, 6.38], [8.35, 6.91, 3.93], [9.55, 5.0, 9.38], [0.27, 2.45, 7.25], [3.51, 6.74, 6.74], [10.44, 6.34, 2.37], [4.97, 9.01, 2.94], [9.45, 1.72, 8.96], [7.88, 1.96, 1.73], [8.77, 7.44, 0.71], [6.59, 2.45, 7.53], [10.62, 10.2, 8.15], [2.13, 7.46, 1.79], [2.67, 2.45, 1.57], [8.94, 10.32, 0.32], [5.08, 1.52, 3.41], [8.35, 0.49, 3.71], [4.27, 4.2, 8.93], [1.33, 10.64, 6.02], [6.04, 7.67, 5.37], [4.2, 1.18, 10.26], [9.39, 3.61, 3.82], [3.6, 9.36, 0.36], [6.74, 6.1, 10.05], [1.68, 0.18, 0.2], [2.52, 7.44, 9.28], [5.65, 3.65, 1.14], [8.81, 3.91, 6.83], [6.69, 10.56, 5.84]], "Zn": [[3.11, 7.28, 0.08], [1.21, 9.0, 8.97], [5.5, 7.13, 3.6], [4.55, 5.15, 2.04], [1.72, 8.72, 5.75], [8.83, 5.27, 3.07], [7.77, 2.38, 3.63], [4.56, 2.78, 4.78], [10.2, 3.38, 5.6], [9.9, 8.4, 7.44], [9.76, 5.71, 0.2], [9.46, 0.43, 1.99], [5.3, 4.95, 10.32], [10.53, 3.46, 9.06], [0.24, 3.19, 2.97], [7.15, 10.53, 10.7], [4.55, 5.11, 7.22], [2.32, 4.5, 10.12]]}}, "density": {"method": "The volume that VASP's r²SCAN+rVV10 gave after the learned potential's quench.", "known_error": "It was 4% from the measured density (root mean square) in 45 oxide glasses and dense films.", "g_per_cm3": 5.02}, "thermal_conductivity": {"method": "Calculated by the harmonic theory of Allen and Feldman, in r²SCAN+rVV10 without spin, by our plane-wave PAW DFT code. That relaxed the cell's atoms again at its volume, to 0.003 eV/Å, and found its force constants by perturbation theory, at 500 eV and Γ. They were interpolated to 4×4×4 wavevectors, with the long-ranged forces of the Born charges. A mode's diffusivity sums its couplings to the others by the heat flux, and we gave that sum's delta function a Gaussian's standard deviation of 1 meV, which is four spacings of the lower half of the modes. The modes have Bose–Einstein statistics, and the structure is frozen at every temperature. Anharmonicity, the long free paths of sound waves, any electrons' heat and a film's interfaces are left out.", "known_error": "It usually reads low, and it failed its check on films. For about 55 bulk oxide glasses at room temperature, it gave a median 0.8 of the measured value, and 0.65 to 1.1 for eight in ten. About a quarter of those were measured as diffusivities, which we multiplied by our own heat capacities. For 19 oxide and nitride films the median was 0.8 too, but that range was 0.5 to 1.6, and it predicted the changes between one laboratory's films no better than assuming none. In–Zn and In–Ga–Zn oxides read 0.45 to 0.75, and no oxide of Hf or Zr could be checked. Other temperatures are nearly unchecked, and the cold values can be much lower still, as Si₃N₄'s was at 100 K.", "at_300_k_w_per_m_k": 0.717, "along_x_y_and_z_at_300_k_w_per_m_k": [0.709, 0.75, 0.691], "by_temperature_w_per_m_k": {"100 K": 0.426, "150 K": 0.547, "200 K": 0.625, "250 K": 0.679, "300 K": 0.717, "400 K": 0.764, "500 K": 0.79, "600 K": 0.806}}, "dielectric_response": {"method": "Perturbation theory in r²SCAN+rVV10 by our DFT code, on a shifted 2×2×2 mesh, with the ions' part from the harmonic modes at Γ. One soft mode can dominate that part in a cell.", "known_error": "These weren't themselves checked against measurements. In 356 oxide cells both constants were a median 2% above those of a method in VASP, whose static constant erred by about 25% against measured oxides. That one was 1.6 to 1.8 times too high for five of nine films with much La or Zr, and only 0.4 to 0.6 of the four highest measured constants, those of Nb₂O₅, SrTa₂O₆, LaLuO₃ and a bismuth borate.", "electronic_dielectric_constant": 3.58, "static_dielectric_constant": 10.8, "mean_born_charges_e": {"Al": 2.79, "Ge": 3.25, "In": 3.19, "O": -1.91, "Zn": 2.16}}, "notes_on_the_results": {"remarks": ["1 of the 6 melts showed Bragg peaks at first, and ended amorphous only when cooled again, faster."]}, "run_times": ["r²SCAN+rVV10 relaxation, perturbation theory with a field and Allen–Feldman sums in our DFT code (104 atoms): 688 s on 16 vCPUs (AMD EPYC)."]}